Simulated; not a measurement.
{"formula": "GaPSe3S", "space_group": "P1", "property": "orbital make-up of the electronic states", "method": {"name": "r²SCAN+rVV10, with Löwdin's projections of the states", "program": "our DFT code", "known_error": "In our tests on 61 crystals, our DFT code and VASP agreed within 0.05 eV on a centre and 1 point on a share nine times in ten, but another choice of orbitals often changes a share by 10 to 60% of itself, and typically moves a centre by 0.1 eV, or by 0.3 for an early metal's d and 0.7 for a metal's p."}, "notes": ["Our DFT code projects the states on free atoms' orbitals, made orthogonal by Löwdin's method, and our own script averages over energy, so counts and shares are approximate.", "A shell's centre is the mean energy of the middle 80% of its filled states, over all its element's atoms, and its marks are the means around their 10% and 90% points. Its count includes its share of the bonds, so a formally empty shell has one too.", "Energies are from the valence-band top, and states are counted down to −17 eV. A shell may have gaps between its marks, so its centre is a mean and needn't be a level. Weight in a distant band can pull a mark far out, and the centre too.", "The shares of the highest filled and the lowest empty state are means over any states that are degenerate with them. Those within 0.3 eV can differ, since a flatter band nearby can outweigh that state.", "The rest of the states lies in shells that aren't named, such as most elements' outer s, or in no orbital, as between the atoms.", "These states are calculated without spin–orbit coupling, which would split Se 4p.", "The remaining notes are on the crystal's structure and ground state.", "The gap in r²SCAN+rVV10 is typically 20 to 30% too narrow, by our tests."], "structure": {"cell": {"a": 5.661, "b": 5.732, "c": 6.074, "alpha": 118.14, "beta": 116.98, "gamma": 89.82}, "sites": [["Ga", "1a", 0, 0, 0], ["P", "1a", 0.2413, 0.7492, 0.5071], ["Se", "1a", 0.3675, 0.405, 0.2536], ["Se", "1a", 0.5888, 0.1162, 0.7542], ["Se", "1a", 0.8767, 0.8496, 0.2528], ["S", "1a", 0.1428, 0.6465, 0.7424]], "relaxed_in": "r²SCAN+rVV10", "starting_structure": "a calculated one from the Open Quantum Materials Database"}, "values": {"filled_shells": {"Ga 4s": {"electrons_per_atom": 1.0, "centre_eV": -7.36, "lower_mark_eV": -13.6, "upper_mark_eV": -3.6}, "Ga 4p": {"electrons_per_atom": 1.7, "centre_eV": null, "lower_mark_eV": null, "upper_mark_eV": -1.6}, "P 3p": {"electrons_per_atom": 2.9, "centre_eV": null, "lower_mark_eV": null, "upper_mark_eV": -3.4}, "Se 4p": {"electrons_per_atom": 4.3, "centre_eV": -2.38, "lower_mark_eV": -6.2, "upper_mark_eV": -0.5}, "S 3p": {"electrons_per_atom": 4.5, "centre_eV": -2.92, "lower_mark_eV": -6.7, "upper_mark_eV": -0.8}}, "shares_within_0.3_eV_of_the_valence_band_top_percent": {"Se 4p": 84, "S 3p": 11, "Ga 4p": 1, "P 3p": 1, "the rest": 3}, "shares_within_0.3_eV_of_the_conduction_band_bottom_percent": {"Se 4p": 46, "S 3p": 10, "Ga 4p": 8, "P 3p": 3, "the rest": 33}, "shares_of_the_highest_filled_state_percent": {"Se 4p": 90, "S 3p": 6, "Ga 4p": 1, "P 3p": 1, "the rest": 2}, "shares_of_the_lowest_empty_state_percent": {"Se 4p": 47, "S 3p": 10, "Ga 4p": 7, "the rest": 35}}, "ground_state": {"method": "r²SCAN+rVV10", "program": "our DFT code", "energy_above_hull_meV_per_atom": 0, "magnetic_order": "none"}, "notes_on_the_results": {"notes": ["Part of Ga 4p lies far down, among the s bands, which pull its lower mark down to −13.9 eV, and can pull its centre too, which comes out at −5.76 eV, so neither is given as a value.", "Part of P 3p lies far down, among the s bands, which pull its lower mark down to −13.2 eV, and can pull its centre too, which comes out at −6.82 eV, so neither is given as a value."]}, "run_times": {"this_property": ["Our DFT code, r²SCAN+rVV10 single point with density of states (6 atoms, 150 k-points, 12×12×12 k-mesh for the density of states): 48 s on 16 vCPUs (AMD EPYC)."]}}